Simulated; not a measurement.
{"formula": "CuInO2", "space_group": "R-3m", "property": "the electronic and static permittivities, Born charges and optical vibrations at Γ", "method": {"name": "the dielectric response, starting from the crystal as relaxed in PBE+D3", "program": "our DFT code", "run_in": "PBE+D3", "as_run": ["Our DFT code calculated the response to a field and the vibrations at Γ by perturbation theory in PBE+D3, for the relaxed crystal."], "by_quantity": ["birefringence: PBE+D3, of the electrons alone, at long wavelengths; in size", "refractive index: PBE+D3, of the electrons alone, at long wavelengths"], "in_general": "Perturbation theory gives the electronic permittivity and, except in most magnets, the Born charges. Where it can't take the ground state's functional, another stands in. Harmonic vibrations give the ions' part. Against measurements, r²SCAN's electronic permittivity was typically 5% off (HSE06's 2%), at worst 31% high or 66% low, and the top frequency 3%. Across 120 crystals, r²SCAN's static permittivity was typically 4% off below 20, and 21% above. Our DFT code gives the electrons' response and force constants. A repeat uses VASP. Our own scripts take slopes where runs give only forces or Berry phases, impose symmetry and sum rules, find the modes, and apply Gonze and Lee's formulas.", "caveats": ["In our tests r²SCAN's ε∞ was 7% above measurement in GaAs, but 29% in Cu₂O, whose band edge has d states."]}, "notes": ["Our DFT code calculated the response to a field and the vibrations at Γ by perturbation theory in PBE+D3, for the relaxed crystal."], "caution": "Some of these results are doubtful; see the notes after them.", "structure": {"cell": {"a": 3.323, "c": 17.437}, "sites": [["Cu", "3a", 0, 0, 0], ["In", "3b", 0, 0, 0.5], ["O", "6c", 0, 0, 0.1054]], "relaxed_in": "PBE+D3", "starting_structure": "a measured one from the Crystallography Open Database"}, "values": {"electronic_permittivity": 5.51, "static_permittivity": 8.9, "refractive_index": 2.348, "birefringence": 0.18, "lowest_optical_vibration_at_Γ_in_cm⁻¹": 122, "highest_vibration_at_Γ_without_the_longitudinal_shift_in_cm⁻¹": 644, "highest_vibration_at_Γ_with_the_longitudinal_shift_in_cm⁻¹": 686}, "notes_on_the_results": {"notes": ["Electronic permittivity ε∞, with the ions held: 5.79 in the plane of a and b and 4.96 along c, with a mean of 5.51. Well below the gap and above the vibrations, the mean gives a refractive index of 2.348, and the birefringence is 0.180, with the lower index for a field along c. In PBE+D3, whose gaps are usually too narrow, the least direct gap is only 0.68 eV, so the index and the figures that follow from it may be too large. In our tests r²SCAN's ε∞ was 7% above measurement in GaAs, but 29% in Cu₂O, whose band edge has d states.", "Born charges in e, as means over directions: Cu +0.64 (principal values +0.21, +0.21 and +1.52), In +3.25 (principal values +2.71, +3.51 and +3.51), O −1.95.", "Static permittivity, with the ions free and the cell held: 9.76 in the plane of a and b and 7.23 along c, with a mean of 8.92. Of the 3.41 that the ions add to the mean, 2.38 comes from the vibration at 364 cm⁻¹ (kinetic energy 83% O and 15% In) and 0.49 from that at 600 cm⁻¹ (76% O and 22% Cu). The lowest vibration that adds 0.1 or more is at 122 cm⁻¹ (68% Cu and 30% In), and adds 0.27. The polar vibrations' mean frequency, weighted by what each adds and taken over inverse squares, is 287 cm⁻¹.", "Optical vibrations at Γ, without the longitudinal shift, in cm⁻¹: 122* (×2), 264*, 332 (×2), 364* (×2), 600*, 644. Those marked * are infrared-active. The lowest one's kinetic energy is 68% Cu and 30% In, and the highest one's 100% O. With the field that a long polar wave brings, the highest frequency in any direction is 686 cm⁻¹, and that vibration's kinetic energy is 80% O and 17% Cu."], "on_the_method": {"caveats": ["In PBE+D3, whose gaps are usually too narrow, the least direct gap is only 0.68 eV, so the index and the figures that follow from it may be too large."]}}, "run_times": {"this_calculation": ["Our DFT code, PBE+D3 DFPT Γ-point phonons, permittivity and Born charges with their ground state (4 atoms, 864 k-points, 864-point k-mesh for the field's response in a reduced basis): 73 s on 16 vCPUs (AMD EPYC)."]}}